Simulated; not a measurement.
{"formula": "AgCuAl2S4", "space_group": "I-42m", "property": "point defect", "of": {"defect": "interstitial H"}, "method": {"name": "HSE06 supercell at one k-point, with the atoms held where r²SCAN left them after a search in PBEsol, and corrected for its size", "program": "VASP 6.6.1, with our DFT code for the band gap and the permittivities, and pydefect 0.10.1 for the correction", "known_error": "Hydrogen's levels were 0.09 eV from measured ones on average in eight semiconductors."}, "notes": ["Charges from +1 to −1 were calculated, in a supercell of 48 atoms whose images lie 10.1 Å apart. There, at one mean-value k-point, away from Γ, VASP relaxed eleven defect structures with PBEsol, and then, with r²SCAN, the best at each charge that the defect held. A relaxation stops, often at its first step in the second functional, once it is predicted to gain under 4 meV more in the first or 8 meV in the second, and that gain is counted. One that runs out of steps may have up to 50 meV left. The size correction (after Kumagai and Oba) uses a static permittivity of 7.4 to 7.9 by axis.", "Only its likeliest places were calculated, so a lower one may have been missed. Only the nearest neighbours are listed, so longer bonds may be left out.", "The remaining notes are on the crystal's structure and ground state.", "r²SCAN puts Cu's and Ag's filled d levels too high, so such a compound's gap is typically 0.6 to 1.1 eV too narrow, and can close."], "caution": "Some of these results are doubtful; see the notes after them.", "values": {"host_band_gap_eV": 2.58, "stable_charges": [1, -1], "transition_levels": [{"charges": "+1/-1", "above_valence_band_eV": 1.23, "below_conduction_band_eV": 1.35}]}, "structure": {"cell": {"a": 5.307, "c": 11.192}, "sites": [["Ag", "2a", 0, 0, 0], ["Cu", "2b", 0, 0, 0.5], ["Al", "4d", 0, 0.5, 0.25], ["S", "8i", 0.2329, 0.2329, 0.3651]], "relaxed_in": "r²SCAN", "starting_structure": "a calculated one from the Alexandria database"}, "ground_state": {"method": "r²SCAN", "program": "our DFT code", "energy_above_hull_meV_per_atom": 39, "magnetic_order": "none"}, "notes_on_the_results": {"notes": ["VASP then ran HSE06 on three of the defect's structures and on the perfect cell, with the atoms held. Those are the states that were stable in r²SCAN or might become so, and the hybrid hasn't tested any other charge. The valence-band top is the perfect cell's highest level, moved by r²SCAN's step from its k-point to the true top, and the gap of 2.6 eV is HSE06's by our DFT code.", "As the Fermi level rises through the gap, the defect's charge goes from +1 to −1. (+1/−1) lies 1.23 eV above the valence-band top and 1.35 eV below the conduction-band bottom. It takes more than one electron at once (negative U), and there the charge 0 lies 0.98 eV higher by a hydrogen-like estimate.", "Counting from the valence-band top, the study from r²SCAN's energies, in the same gap, has (+1/−1) at 1.22 eV.", "At a charge of +1, it has 1 S at 1.38 Å, and one Cu atom has moved 0.8 Å away from it. At a charge of −1, it has 2 Al at 1.74 Å.", "HSE06 often makes so wide a gap too narrow, by a few tenths of an eV or, in the widest, by over 2 eV, so levels may lie further from one edge or both than is given, and one just inside the true gap may be missed."]}, "run_times": {"this_property": ["Our DFT code, r²SCAN single point (8 atoms, 75 k-points): 5 s on 4 vCPUs (Intel Xeon 6975P-C).", "Our DFT code, HSE06 single point with band energies (8 atoms, 75 k-points, bands at 2 k-points): 33 s on 16 vCPUs (AMD EPYC).", "Our DFT code, r²SCAN single point with band energies (8 atoms, 147 k-points, bands at 4 k-points): 4 s on 4 vCPUs (Intel Xeon 6975P-C).", "Our DFT code, r²SCAN DFPT Γ-point phonons, permittivity and Born charges with their ground state (8 atoms, 5×5×5 k-mesh, further k-points of its own for the field's response): 32 s on 16 vCPUs (AMD EPYC).", "pydefect, finite-size charge corrections, 13 runs: 2 to 3 s each on 4 vCPUs, summing to 29 s.", "Its runs, timed or not, include those on the perfect crystal, and the semilocal search for the defect's structures."]}}